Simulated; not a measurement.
{"formula": "SrMg2Ir", "space_group": "Cmcm", "property": "optical response and colour of a metal", "method": {"name": "r²SCAN", "program": "dft", "known_error": "In our tests on 21 metals, its reflectance near 633 nm missed the measured one by 4 percentage points in the median, but by 19 to 28 in copper, TiN and AuAl₂, and in an earlier test by 38 in VN."}, "notes": ["The spectrum is that of independent particles, without local fields or spin–orbit coupling. The free electrons' damping isn't calculated, but taken as 0.1 eV. The transitions between bands are smeared by 0.1 eV, and their lifetimes, which would smooth peaks and dips, are left out.", "A reflectance is a flat surface's at normal incidence, and the colour is that of its mirror reflection in daylight. They and ε are means over polarisations. The film is free-standing and has that mean ε, and the sunlight is AM1.5G. The sphere is far smaller than the wavelength, and a value for a range is a mean over photon energy. The dip is the lowest clear local minimum from 390 to 750 nm, and its place is only rough.", "The lowest plasmon is taken as the first energy at which ε₁ rises through zero with an ε₂ under 2, or under 5 if that zero is sharp. The strongest peak of energy loss can lie far higher."], "values": {"unscreened_plasma_energy_of_free_electrons_eV": 3.98, "least_unscreened_plasma_energy_over_polarisations_eV": 3.55, "polarisation_of_plasmon_and_onset": "along c", "lowest_plasmon_eV": 7.1, "interband_onset_eV": null, "reflectance_percent": {"450 nm": 53, "550 nm": 53, "633 nm": 56, "650 nm": 56}, "permittivity_at_633_nm": {"ε1": -5.1, "ε2": 16}, "dip_in_reflectance": {"wavelength_nm": 480, "reflectance_percent": 51}, "interband_ε2": {"0.5 eV": 35, "0.75 eV": 35, "1 eV": 25, "1.25 eV": 21, "1.5 eV": 17, "2 eV": 15, "3 eV": 10, "5 eV": 3.1}, "plasmonic_quality_−ε1/ε2_at_633_nm": 0.31, "colour_CIELAB": {"L*": 78, "a*": 2, "b*": 1, "C*": 2}, "sunlight_absorbed_by_an_opaque_piece_percent": 42, "daylight_through_a_10_nm_film_percent": 32, "width_of_hyperbolic_range_eV": 0.0, "absorption_of_a_small_sphere_in_water_um2_per_um3": {"400 to 700 nm": 20, "700 to 1350 nm": 7.5}, "mean_interband_ε2_from_800_to_2500_nm": 27}, "structure": {"cell": {"a": 4.323, "b": 11.097, "c": 8.067}, "sites": [["Sr", "4c", 0, 0.0515, 0.25], ["Mg", "8f", 0, 0.3268, 0.0636], ["Ir", "4c", 0, 0.7678, 0.25]], "relaxed_in": "r²SCAN", "starting_structure": "a calculated one, made by putting other elements into a structure from the Materials Project or the Crystallography Open Database and relaxing it with the learned potential PET-OMat"}, "ground_state": {"method": "r²SCAN", "program": "dft", "energy_above_hull_meV_per_atom": 0, "magnetic_order": "none"}, "notes_on_the_results": {"notes": ["The free electrons' plasma energy is 3.98 eV (3.8 along a, 3.5 along b and 4.5 along c). The plasmon is given for light polarised along c, where the crystal conducts best. With the transitions between bands, the lowest plasmon lies at 7.10 eV, where that polarisation's ε₁ rises through zero and ε₂, with the free electrons' part, is 1.8. By axis, the lowest plasmons are: 6.31 eV (a zero at 1.54 eV is too damped) along a, none under 8 eV (a zero at 2.02 eV is too damped) along b and 7.10 eV along c.", "For light polarised along c, the ε₂ of the transitions between bands is already over 1 at 0.3 eV, the lowest energy that is looked at, so no onset is given. A clear window, in which it stays under 1 just above the plasmon, is looked for only where the plasmon lies under 5 eV.", "At 633 nm, by axis, ε is −5.4 + 23i along a, −0.19 + 10i along b and −9.6 + 16i along c. Depending on the polarisation, it reflects 61% along a, 43% along b and 64% along c, a contrast of 22 points by the unrounded values.", "Between 0.5 and 5 eV, a small sphere of it in water absorbs with its most prominent peak at 4.31 eV, where its cross-section for each volume is 133 μm² per μm³ and ε is −3.0 + 2.3i for the polarisation that absorbs most. The sphere's plasmon needs ε₁ near −3.5 and a small ε₂.", "From 2.02 eV to 3.32 eV, ε₁ is negative for one polarisation and positive for another, and that is the widest of several such stretches. But to count as hyperbolic it has to be larger in size than ε₂ in both, and no such range is 0.05 eV wide. Within that stretch it comes nearest at 2.60 eV, where ε is −4.9 + 14i along a, 2.4 + 9.4i along b and −7.0 + 11i along c."]}, "run_times": {"this_property": ["r²SCAN single point with independent-particle optics (8 atoms, 320 k-points, 75 empty bands): 34 min on 4 vCPUs (AMD EPYC)."]}}